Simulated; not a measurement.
{"material": "ZrPd₃ on GaN(000-1)", "family": "contacts to nitride semiconductors", "design": {"semiconductor": "GaN", "face": "(000-1)", "contact": "ZrPd3"}, "name": "ZrPd₃ on GaN(000-1)", "semiconductor": "GaN", "semiconductor_face": "(000-1)", "contact": "ZrPd3", "contact_structure": "relaxed from COD 1523504", "contact_space_group": "P6_3/mmc", "spin": "none, so any magnetic order is left out", "terminating_element": null, "segregated_element": null, "method": "Periodic cells of alternating semiconductor and contact, each with two interfaces and its own orientation of the contact, which takes the strain. The learned potential PET-MAD chose each cell's endings and arrangement. Our DFT code then relaxed all but the semiconductor's middle in r²SCAN (PAW, 480 eV). A barrier joins r²SCAN's Fermi level to the bulk's HSE06 band edges through the electrostatic potential in that middle, with spin–orbit coupling in the valence edge. It is the named face's, and the interface energy is the mean of that face's and the opposite one's. The interface energy is against the bulk semiconductor and the strained contact, whose strain energy is the learned potential's, at the chemical potentials given, which are in the middle of any range that is left free, and against the pure element for any added atoms. That with no reservoir has each cell at the potentials that favour it least, of those that the two crystals allow. A relaxation has settled once its forces are under 0.12 eV/Å and the next step promises under 0.03 eV, or once they are under 0.35 eV/Å and two steps have gained under 0.03 eV.", "check_against_measurements": {"summary": "This method failed its comparison with measurements on such contacts. Against published electron barriers of 13 contacts on GaN and AlN, it was 1.16 eV off (root mean square), though studies of n-type and p-type layers differ by more than that among themselves. Within one study, the difference between two contacts was 1.00 eV off, which is worse than the 0.42 eV of predicting none. AlGaN₂, BN, most compounds and interface energies are unchecked. That comparison came before the search was made to favour stoichiometric faces, and a rerun of most of its cases was still worse than predicting none. The calculated gaps of GaN and AlN are 3.15 and 5.61 eV, against a measured 3.43 (Liu et al., MRS Proceedings) and 6.02 (Physical Review B 82, 075208, 2010). So these values are this method's, and aren't known to be a real contact's.", "properties": {}}, "notes": ["with one cell, the barrier is that of the arrangement found, and another search could give a different one", "on this polar face the barrier is rough, as the potential's slope in the semiconductor's middle is followed in a straight line to the face", "every interface is clean and at 0 K; the search lets the outer 3 to 4 Å of each crystal mix, which for a reactive metal can take up most or all of the contact, as that may be only 11 Å thick", "the search is short and can miss the lowest arrangement, and the barriers have no image lowering or band bending", "the k-mesh is shifted to leave out the zone's centre, so states at a band's very edge aren't sampled; a negative barrier means that the Fermi level lies in the band, and its size is rough", "VASP supplied the band edges' small steps from the k-mesh to the true extrema, and the spin–orbit shift", "in choosing the cells, any more or less N than a stoichiometric face has was priced at whichever end of the semiconductor's range of chemical potentials favours it least", "the search could add or remove outer atoms, so the element that meets the contact needn't be the one that usually ends this face"], "electron_barrier_eV": 0.78, "hole_barrier_eV": 2.37, "hse06_band_gap_eV": 3.15, "interface_energy_J_per_m2": 1.51, "interface_energy_with_no_reservoir_J_per_m2": 1.51, "values_are": "means over the cells", "cells_without_a_result": 0, "barrier_standard_error_eV": 0.27, "barrier_standard_error_is": "from the 0.27 eV by which such a contact's cells usually scatter", "chemical_potentials_against_the_elements_eV": {"Ga": -0.65, "N": -0.65, "Zr": -1.72, "Pd": -0.57}, "cells": [{"contact_face": "(0001)", "contact_strains_percent": [-2.1, -2.1], "area_angstrom2": 26.4, "formula": "Ga27N27Pd21Zr7", "electron_barrier_eV": 0.78, "hole_barrier_eV": 2.37, "interface_energy_J_per_m2": 1.51, "rough_electron_barrier_at_the_opposite_face_eV": 1.16, "k_mesh": [6, 6, 1], "largest_force_eV_per_angstrom": 0.03, "relaxation_settled": true, "thickest_mixed_layer_angstrom": 0.0, "contact_atoms": 28, "contact_atoms_over_3.6_angstrom_from_the_semiconductors": 20, "structure_from_the_learned_potential": {"lattice_angstrom": [[4.783, 2.761, 0.0], [-4.783, 2.761, 0.0], [-0.003, -1.836, 40.162]], "species": ["Zr", "Pd", "Pd", "Pd", "Pd", "Pd", "Pd", "Zr", "N", "Ga", "Ga", "Ga", "N", "N", "Ga", "Ga", "Ga", "N", "N", "N", "Ga", "Ga", "Ga", "N", "N", "N", "Ga", "Ga", "Ga", "N", "N", "N", "Ga", "Ga", "Ga", "N", "N", "N", "Ga", "Ga", "Ga", "N", "N", "N", "Ga", "Ga", "Ga", "N", "N", "N", "Ga", "Ga", "Ga", "N", "N", "N", "Ga", "Ga", "Ga", "N", "N", "N", "Zr", "Pd", "Pd", "Pd", "Pd", "Pd", "Pd", "Zr", "Zr", "Pd", "Pd", "Pd", "Pd", "Pd", "Pd", "Zr", "Zr", "Pd", "Pd", "Pd"], "cartesian_positions_angstrom": [[1.594, 0.916, -15.506], [1.598, 3.686, -15.478], [3.979, 2.295, -15.479], [-0.79, 2.294, -15.478], [0.782, 2.319, -13.124], [0.786, 5.038, -13.123], [-1.571, 3.681, -13.125], [-1.593, 0.916, -13.157], [3.19, 3.678, -10.212], [1.536, 2.707, -10.717], [-4.707, 2.731, -10.714], [-1.604, 2.835, -10.717], [0.002, 3.678, -10.006], [1.596, 0.917, -9.978], [0.001, 3.678, -8.063], [1.596, 0.917, -8.05], [3.189, 3.678, -8.136], [-1.591, 2.74, -7.467], [-0.015, 5.525, -7.468], [1.608, 2.768, -7.467], [-1.592, 2.752, -5.502], [-0.006, 0.002, -5.502], [1.602, 2.765, -5.502], [-3.188, 3.68, -4.883], [3.189, 3.68, -4.868], [0.0, 3.68, -4.88], [-3.188, 3.682, -2.917], [3.188, 3.682, -2.917], [0.0, 3.682, -2.917], [-1.594, 2.761, -2.277], [0.0, 0.0, -2.277], [1.594, 2.761, -2.277], [-1.594, 2.761, -0.32], [0.0, 0.0, -0.32], [1.594, 2.761, -0.32], [-3.188, 3.682, 0.32], [3.188, 3.682, 0.32], [0.0, 3.682, 0.32], [-3.188, 3.682, 2.277], [3.188, 3.682, 2.277], [0.0, 3.682, 2.277], [-1.594, 2.761, 2.917], [0.0, 0.0, 2.917], [1.594, 2.761, 2.917], [-1.594, 2.765, 4.861], [0.001, 0.002, 4.861], [1.596, 2.765, 4.861], [-3.19, 3.686, 5.513], [3.191, 3.685, 5.514], [-0.0, 3.682, 5.513], [1.587, 0.929, 7.449], [-0.0, 3.677, 7.449], [-1.587, 0.929, 7.45], [-0.0, 5.51, 8.106], [-1.609, 2.773, 8.106], [1.607, 2.773, 8.107], [0.002, 5.436, 10.036], [1.676, 2.813, 10.037], [-1.672, 2.812, 10.037], [-1.51, 0.973, 10.732], [0.002, 3.591, 10.734], [1.512, 0.973, 10.734], [0.003, 1.846, 12.251], [-2.456, 3.272, 12.966], [2.462, 3.264, 12.969], [-0.004, 4.53, 12.97], [1.58, 1.882, 15.191], [-0.826, 3.194, 15.192], [-0.761, 0.456, 15.196], [1.592, 4.606, 15.29], [-1.598, 4.603, 17.442], [0.772, 3.204, 17.595], [-1.569, 1.836, 17.597], [0.786, 0.493, 17.596], [-0.8, 0.456, 19.936], [1.598, 1.844, 19.935], [-0.803, 3.227, 19.939], [1.592, 4.603, 19.956], [-0.003, 1.842, 22.24], [2.4, 3.204, 22.313], [-2.384, 3.246, 22.313], [-0.027, 4.603, 22.314]]}, "structure_relaxed_in_r2scan": {"lattice_angstrom": [[4.783, 2.761, 0.0], [-4.783, 2.761, 0.0], [-0.004, -1.84, 40.045]], "species": ["Zr", "Pd", "Pd", "Pd", "Pd", "Pd", "Pd", "Zr", "N", "Ga", "Ga", "Ga", "N", "N", "Ga", "Ga", "Ga", "N", "N", "N", "Ga", "Ga", "Ga", "N", "N", "N", "Ga", "Ga", "Ga", "N", "N", "N", "Ga", "Ga", "Ga", "N", "N", "N", "Ga", "Ga", "Ga", "N", "N", "N", "Ga", "Ga", "Ga", "N", "N", "N", "Ga", "Ga", "Ga", "N", "N", "N", "Ga", "Ga", "Ga", "N", "N", "N", "Zr", "Pd", "Pd", "Pd", "Pd", "Pd", "Pd", "Zr", "Zr", "Pd", "Pd", "Pd", "Pd", "Pd", "Pd", "Zr", "Zr", "Pd", "Pd", "Pd"], "cartesian_positions_angstrom": [[1.588, 0.924, -15.455], [1.595, 3.694, -15.472], [3.974, 2.302, -15.472], [-0.795, 2.298, -15.472], [0.794, 2.341, -13.136], [0.764, 5.048, -13.135], [-1.569, 3.668, -13.135], [-1.595, 0.924, -13.069], [3.189, 3.681, -10.231], [1.511, 2.709, -10.738], [-4.697, 2.715, -10.736], [-1.598, 2.858, -10.735], [-0.0, 3.681, -9.976], [1.594, 0.92, -9.977], [0.0, 3.681, -8.064], [1.594, 0.92, -8.065], [3.189, 3.681, -8.165], [-1.595, 2.738, -7.459], [-0.019, 5.534, -7.459], [1.614, 2.772, -7.459], [-1.594, 2.75, -5.508], [-0.009, 0.005, -5.507], [1.604, 2.766, -5.508], [-3.188, 3.682, -4.874], [3.188, 3.682, -4.857], [0.0, 3.682, -4.875], [-3.188, 3.682, -2.917], [3.188, 3.682, -2.917], [0.0, 3.682, -2.917], [-1.594, 2.761, -2.277], [0.0, 0.0, -2.277], [1.594, 2.761, -2.277], [-1.594, 2.761, -0.32], [0.0, 0.0, -0.32], [1.594, 2.761, -0.32], [-3.188, 3.682, 0.32], [3.188, 3.682, 0.32], [0.0, 3.682, 0.32], [-3.188, 3.682, 2.277], [3.188, 3.682, 2.277], [0.0, 3.682, 2.277], [-1.594, 2.761, 2.917], [0.0, 0.0, 2.917], [1.594, 2.761, 2.917], [-1.595, 2.762, 4.868], [0.0, -0.001, 4.868], [1.596, 2.762, 4.868], [-3.19, 3.683, 5.506], [3.191, 3.683, 5.507], [0.001, 3.679, 5.507], [1.589, 0.924, 7.457], [0.001, 3.675, 7.458], [-1.587, 0.923, 7.458], [0.001, 5.509, 8.093], [-1.605, 2.768, 8.092], [1.606, 2.767, 8.094], [0.0, 5.44, 10.048], [1.667, 2.802, 10.048], [-1.666, 2.803, 10.045], [-1.519, 0.968, 10.71], [0.002, 3.594, 10.711], [1.518, 0.961, 10.715], [-0.005, 1.848, 12.326], [-2.466, 3.278, 12.923], [2.467, 3.27, 12.929], [-0.006, 4.521, 12.93], [1.572, 1.881, 15.151], [-0.827, 3.194, 15.147], [-0.766, 0.461, 15.153], [1.587, 4.609, 15.22], [-1.599, 4.607, 17.435], [0.772, 3.202, 17.537], [-1.569, 1.842, 17.539], [0.78, 0.496, 17.539], [-0.803, 0.461, 19.869], [1.595, 1.848, 19.871], [-0.804, 3.231, 19.869], [1.591, 4.608, 19.878], [-0.006, 1.846, 22.209], [2.403, 3.202, 22.228], [-2.382, 3.252, 22.228], [-0.031, 4.605, 22.229]]}}], "run_times": ["structure search with the learned potential PET-MAD (82 atoms): 457 s on 16 vCPUs (AMD EPYC).", "r²SCAN relaxation in our DFT code (82 atoms): 281 s on 16 vCPUs (Intel Xeon).", "r²SCAN single point in our DFT code (82 atoms): 388 s on 16 vCPUs (Intel Xeon)."]}